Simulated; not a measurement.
{"material": "amorphous Sc₀.₉Ga₀.₁O₁.₅ on 4H-SiC", "family": "amorphous insulators on GaN and silicon carbide", "design": {"channel": "4H-SiC", "host": "Sc", "guest": "Ga", "share": 0.1, "nitrogen": 0}, "what": "one cell of amorphous Sc₀.₉Ga₀.₁O₁.₅", "formula": "Ga4Sc38O63", "method": "Quenched from the melt with the learned potential PET-MAD, which also gave the vibrations, and relaxed with its cell in r²SCAN (our DFT code). The gap with vibrations is from one snapshot, so its difference from the gap at rest is noisy. A gap is at Γ. It passes over one filled level for every 20 anions, and up to as many empty ones that are spread over fewer than ten atoms. Our DFT code is version 0.2.0, and VASP is version 6.6.1, in our patched build r10. PET-MAD gives forces in two ways, as the gradient of its energy and by a quicker direct prediction, which needn't agree with it. This cell was quenched with the gradient, and the glasses in the method's own check against measurements with the direct forces. The optical permittivity is from r²SCAN in VASP.", "check_against_measurements": {"summary": "Barriers for holes were compared with 18 photoemission values from three groups, mostly of simple oxides on GaN. A change of insulator within one group's values was 0.63 eV off, against 1.03 eV for predicting no change, but among the metal oxides alone it was hardly better than predicting no change. Barriers for electrons failed the same check (1.6 eV off, no better than no change), and oxynitrides, the interface's own dipole and the other properties are unchecked.", "properties": {"barrier for holes": {"bar": "missed, with an error in a change of 0.63 eV, where 0.5 was allowed and predicting no change gives 1.03", "least_change_taken_as_resolved": "0.65 eV"}}, "failed": {"barrier for electrons": "an error in a change of 1.63 eV, against a bar of 0.50 and 1.60 for predicting no change"}}, "known_limit": "Against 12 measured cases on GaN and SiC, ten of this method's conduction edges were within about 0.8 eV, as often high as low. MgO's was about 3 eV too low, and that of an oxide of Al and Ti 1.5 eV too high. So a change in the barrier for electrons between insulators was no better than predicting none.", "caveats": ["By our own rule, a cell is partly crystallised if its cations' strongest Bragg peak is over half a perfect crystal's. Glassy ones have 0.15 to 0.4 of it, and some lie between.", "The hybrid's gaps of these glasses can miss those of real films by about 2 eV either way. Silica's is 9.9 eV against a measured 8.9 (Afanas'ev and Stesmans, 2000), and MgO's barriers on GaN are 2.3 eV for holes and 0.1 for electrons, against a measured 1.2 and 2.8 (Supardan and colleagues, 2019)."], "quench_ps": 15.0, "partly_crystallised": false, "density_g_cm3": 3.832, "optical_permittivity_zz": 4.095, "gap_ev": {"r2scan": 4.404, "hse06": 5.571, "dielectric_dependent_pbe0": 6.268, "dielectric_dependent_pbe0_with_vibrations": 5.993}, "cations": {"Ga": {"anions_around": 5.0, "median_bond_angstrom": 1.928}, "Sc": {"anions_around": 5.816, "median_bond_angstrom": 2.098}}, "largest_force_left_ev_angstrom": 0.052, "structure_from_learned_potential": {"lattice_angstrom": [[10.937, 0.0, 0.0], [0.0, 10.937, 0.0], [0.0, 0.0, 10.937]], "sites_fractional": [["O", 0.1446, 0.4183, 0.8207], ["Sc", 0.3772, 0.1614, 0.6376], ["O", 0.9099, 0.9092, 0.631], ["O", 0.4196, 0.0188, 0.302], ["O", 0.0019, 0.1787, 0.5686], ["O", 0.5681, 0.4701, 0.201], ["Sc", 0.2842, 0.2939, 0.4078], ["Sc", 0.8201, 0.8152, 0.0355], ["Sc", 0.5481, 0.6265, 0.0966], ["Sc", 0.5655, 0.9381, 0.9816], ["Sc", 0.051, 0.7512, 0.5744], ["Sc", 0.801, 0.7032, 0.3023], ["Sc", 0.5651, 0.38, 0.5812], ["O", 0.6981, 0.6356, 0.6831], ["O", 0.4046, 0.0283, 0.0299], ["O", 0.754, 0.124, 0.6022], ["Sc", 0.3002, 0.7496, 0.0687], ["O", 0.6494, 0.7523, 0.377], ["O", 0.9512, 0.9056, 0.9283], ["Sc", 0.2013, 0.2888, 0.9468], ["O", 0.4923, 0.8083, 0.1267], ["O", 0.8842, 0.4583, 0.8805], ["Sc", 0.721, 0.3919, 0.2855], ["Ga", 0.7964, 0.5413, 0.016], ["O", 0.1223, 0.9046, 0.4891], ["O", 0.9614, 0.4272, 0.5972], ["O", 0.6206, 0.2512, 0.9363], ["O", 0.8869, 0.8552, 0.2049], ["O", 0.7108, 0.972, 0.0768], ["Sc", 0.5477, 0.1615, 0.3608], ["Sc", 0.0454, 0.8647, 0.3063], ["Sc", 0.7822, 0.9787, 0.5079], ["O", 0.074, 0.3764, 0.0436], ["Sc", 0.7876, 0.7973, 0.7318], ["O", 0.5929, 0.016, 0.8116], ["O", 0.9187, 0.1558, 0.1237], ["O", 0.3923, 0.2449, 0.249], ["O", 0.4562, 0.4801, 0.7727], ["Sc", 0.0579, 0.7647, 0.8748], ["O", 0.4725, 0.0329, 0.5414], ["Sc", 0.3077, 0.9581, 0.4414], ["O", 0.1287, 0.8479, 0.7189], ["Sc", 0.9702, 0.5113, 0.4219], ["Sc", 0.0007, 0.3307, 0.2023], ["O", 0.9516, 0.7263, 0.4136], ["Sc", 0.2823, 0.0374, 0.8958], ["O", 0.339, 0.98, 0.725], ["Ga", 0.0371, 0.5062, 0.9437], ["O", 0.9441, 0.682, 0.7257], ["O", 0.4439, 0.2647, 0.4893], ["Ga", 0.2989, 0.8087, 0.7499], ["O", 0.8421, 0.1677, 0.8867], ["O", 0.0939, 0.1309, 0.7985], ["Sc", 0.693, 0.1753, 0.774], ["O", 0.6642, 0.0055, 0.3546], ["O", 0.0543, 0.5047, 0.2631], ["O", 0.6387, 0.5384, 0.952], ["O", 0.2601, 0.6434, 0.7079], ["O", 0.6673, 0.8659, 0.6045], ["O", 0.3112, 0.4655, 0.3578], ["Sc", 0.4738, 0.3223, 0.8693], ["O", 0.9273, 0.6584, 0.9886], ["O", 0.2359, 0.3669, 0.5826], ["O", 0.4681, 0.7789, 0.7048], ["O", 0.1772, 0.0045, 0.2883], ["O", 0.1501, 0.6159, 0.4761], ["Sc", 0.5621, 0.6356, 0.8168], ["Sc", 0.7632, 0.2454, 0.0433], ["Sc", 0.8332, 0.2771, 0.5333], ["Sc", 0.0619, 0.0142, 0.6534], ["O", 0.4173, 0.8034, 0.4343], ["O", 0.3475, 0.3906, 0.9996], ["Sc", 0.0916, 0.3112, 0.6741], ["Sc", 0.2981, 0.097, 0.1788], ["O", 0.6649, 0.3059, 0.4392], ["Sc", 0.7983, 0.0444, 0.2272], ["O", 0.6859, 0.2077, 0.2146], ["Sc", 0.2025, 0.6036, 0.2904], ["O", 0.1432, 0.2476, 0.2906], ["O", 0.1715, 0.7671, 0.2083], ["O", 0.8234, 0.4067, 0.1216], ["Sc", 0.9853, 0.0875, 0.9557], ["Sc", 0.5314, 0.8714, 0.2994], ["O", 0.4864, 0.5455, 0.5339], ["Sc", 0.2999, 0.542, 0.86], ["O", 0.2332, 0.1246, 0.5113], ["O", 0.796, 0.5372, 0.3765], ["O", 0.5285, 0.2468, 0.7068], ["O", 0.7353, 0.364, 0.6703], ["O", 0.6847, 0.7914, 0.8928], ["O", 0.1745, 0.1223, 0.0299], ["Sc", 0.0717, 0.121, 0.3989], ["O", 0.4225, 0.6644, 0.9403], ["O", 0.1618, 0.6271, 0.9576], ["O", 0.9061, 0.3257, 0.3651], ["Sc", 0.5572, 0.7129, 0.5314], ["Sc", 0.301, 0.5379, 0.5553], ["Ga", 0.5246, 0.9424, 0.6757], ["O", 0.9176, 0.0223, 0.374], ["O", 0.3264, 0.2107, 0.826], ["O", 0.3504, 0.599, 0.1631], ["Sc", 0.3982, 0.4207, 0.1885], ["O", 0.242, 0.8496, 0.9177], ["O", 0.7319, 0.6683, 0.1315], ["Sc", 0.839, 0.5112, 0.7143]]}, "structure_after_r2scan": {"lattice_angstrom": [[10.77, -0.072, -0.118], [-0.072, 11.002, -0.139], [-0.118, -0.139, 10.957]], "sites_fractional": [["O", 0.1418, 0.4186, 0.8209], ["Sc", 0.3779, 0.1588, 0.6409], ["O", 0.9103, 0.9118, 0.6286], ["O", 0.4162, 0.0184, 0.3024], ["O", 0.9972, 0.1827, 0.5718], ["O", 0.5684, 0.4694, 0.1949], ["Sc", 0.2897, 0.2988, 0.4069], ["Sc", 0.8174, 0.8091, 0.0372], ["Sc", 0.5436, 0.6243, 0.0915], ["Sc", 0.5629, 0.9351, 0.9823], ["Sc", 0.0588, 0.7459, 0.5794], ["Sc", 0.8035, 0.6984, 0.3014], ["Sc", 0.5646, 0.3804, 0.5769], ["O", 0.6987, 0.6413, 0.6835], ["O", 0.4046, 0.0274, 0.035], ["O", 0.7481, 0.1281, 0.5985], ["Sc", 0.2992, 0.7516, 0.0736], ["O", 0.6553, 0.7569, 0.3781], ["O", 0.9421, 0.8979, 0.9249], ["Sc", 0.2006, 0.2887, 0.9415], ["O", 0.4942, 0.8074, 0.1269], ["O", 0.8818, 0.4564, 0.8775], ["Sc", 0.7182, 0.3912, 0.2779], ["Ga", 0.7904, 0.5329, 0.0117], ["O", 0.1344, 0.8897, 0.4935], ["O", 0.9631, 0.4325, 0.5958], ["O", 0.6215, 0.2531, 0.9338], ["O", 0.8846, 0.852, 0.209], ["O", 0.7136, 0.9714, 0.0753], ["Sc", 0.5501, 0.1636, 0.3512], ["Sc", 0.0472, 0.8654, 0.3153], ["Sc", 0.7786, 0.9783, 0.5095], ["O", 0.0768, 0.3781, 0.0424], ["Sc", 0.7909, 0.8044, 0.7359], ["O", 0.594, 0.0151, 0.8137], ["O", 0.9223, 0.1503, 0.1253], ["O", 0.3995, 0.246, 0.247], ["O", 0.4411, 0.4862, 0.7601], ["Sc", 0.0582, 0.7639, 0.8748], ["O", 0.4662, 0.0263, 0.5468], ["Sc", 0.3071, 0.9582, 0.4419], ["O", 0.1246, 0.8555, 0.7248], ["Sc", 0.978, 0.5107, 0.4216], ["Sc", 0.0056, 0.3303, 0.1982], ["O", 0.9554, 0.7213, 0.4162], ["Sc", 0.2822, 0.0402, 0.8989], ["O", 0.3404, 0.979, 0.7317], ["Ga", 0.0345, 0.5083, 0.9496], ["O", 0.945, 0.6854, 0.7281], ["O", 0.4454, 0.255, 0.4892], ["Ga", 0.2949, 0.8109, 0.7554], ["O", 0.8415, 0.1612, 0.8866], ["O", 0.0973, 0.1247, 0.802], ["Sc", 0.69, 0.1728, 0.7727], ["O", 0.6633, 0.0082, 0.3528], ["O", 0.0607, 0.503, 0.2635], ["O", 0.6294, 0.5297, 0.9433], ["O", 0.2419, 0.6489, 0.7134], ["O", 0.6651, 0.8679, 0.6086], ["O", 0.3181, 0.4656, 0.3557], ["Sc", 0.4792, 0.3357, 0.8675], ["O", 0.9249, 0.6544, 0.9905], ["O", 0.2361, 0.3716, 0.5773], ["O", 0.4617, 0.7746, 0.7025], ["O", 0.1687, 0.0105, 0.2958], ["O", 0.1557, 0.6116, 0.4788], ["Sc", 0.5594, 0.6391, 0.8121], ["Sc", 0.763, 0.2348, 0.0436], ["Sc", 0.8311, 0.2798, 0.5312], ["Sc", 0.0698, 0.0162, 0.647], ["O", 0.4177, 0.8018, 0.4308], ["O", 0.3483, 0.3982, 0.9948], ["Sc", 0.0922, 0.3175, 0.6685], ["Sc", 0.2911, 0.0997, 0.1839], ["O", 0.6647, 0.3099, 0.4322], ["Sc", 0.8017, 0.0407, 0.2283], ["O", 0.6866, 0.2039, 0.2128], ["Sc", 0.211, 0.6066, 0.2954], ["O", 0.1532, 0.2462, 0.2817], ["O", 0.1781, 0.7699, 0.2175], ["O", 0.8231, 0.4011, 0.1175], ["Sc", 0.9852, 0.0802, 0.954], ["Sc", 0.5306, 0.8723, 0.3007], ["O", 0.4908, 0.5466, 0.5315], ["Sc", 0.2942, 0.5442, 0.8621], ["O", 0.2236, 0.1234, 0.5198], ["O", 0.8015, 0.5317, 0.3695], ["O", 0.5295, 0.2542, 0.7069], ["O", 0.735, 0.3714, 0.6636], ["O", 0.6779, 0.7885, 0.8944], ["O", 0.1743, 0.1266, 0.0304], ["Sc", 0.0624, 0.1381, 0.3964], ["O", 0.4213, 0.6677, 0.9389], ["O", 0.1611, 0.6294, 0.9637], ["O", 0.9199, 0.3149, 0.3655], ["Sc", 0.5605, 0.7143, 0.5277], ["Sc", 0.3065, 0.5413, 0.5676], ["Ga", 0.5192, 0.9379, 0.6789], ["O", 0.9194, 0.0198, 0.3802], ["O", 0.3315, 0.2123, 0.8283], ["O", 0.3527, 0.5998, 0.1625], ["Sc", 0.3953, 0.42, 0.1857], ["O", 0.2416, 0.8508, 0.9232], ["O", 0.7304, 0.6611, 0.1282], ["Sc", 0.8407, 0.5172, 0.7134]]}, "run_times": ["r²SCAN and HSE06 on the channel's crystal in our DFT code (8 atoms): 8 s on 16 vCPUs (Intel Xeon).", "melt and quench of the insulator on the channel with PET-MAD, 10 runs (280 atoms): 1,095 to 1,668 s each on 16 vCPUs (AMD EPYC).", "r²SCAN relaxation of the stack in our DFT code, 10 runs (376 atoms): 184 to 478 s each on 16 vCPUs (Intel Xeon).", "melt, quench and vibrations of the glass with PET-MAD, on its energy's gradient, 6 runs (105 atoms): 3,004 to 3,501 s each on 4 vCPUs (AMD EPYC).", "r²SCAN relaxation of the glass in our DFT code, 6 runs (105 atoms): 110 to 344 s each on 16 vCPUs (AMD EPYC, Intel Xeon).", "levels of the glass in our DFT code, once with HSE06 and twice with dielectric-dependent PBE0, 6 runs (105 atoms): 232 to 474 s each on 16 vCPUs (AMD EPYC, Intel Xeon)."]}